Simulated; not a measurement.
{"formula": "CsBi3Se5", "space_group": "Pnma", "property": "the gap in a hybrid made for molecules, with unscreened exchange at long range", "method": {"name": "a long-range corrected hybrid, starting from the crystal as relaxed in r²SCAN+rVV10", "program": "dft", "settings": {"hybrid": "CAM-B3LYP"}, "run_in": "CAM-B3LYP", "as_run": ["The DFT code calculated the crystal as relaxed in r²SCAN+rVV10, with no atom moved, in CAM-B3LYP, which has 19% exact exchange at short range and 65% at long range, with parameters fitted to molecules."], "in_general": "CAM-B3LYP (Yanai et al., 2004) and LC-ωPBE (Vydrov and Scuseria, 2006) lack a crystal's screening. Spin–orbit coupling and zero-point motion are left out. Allowing for those, in our tests CAM-B3LYP's gaps were 1 to 3 eV too wide in semiconductors and main-group oxides, and LC-ωPBE's 4 to 5, reaching 5 and 7 with partly filled d shells. CAM-B3LYP was within about 1 eV in alkali halides and alkaline-earth fluorides. The DFT code gives the levels and the moments. Our own scripts find the band edges, taking levels between the k-mesh's points from a like hybrid of shorter range.", "caveats": ["Spin–orbit coupling, which is left out, may narrow this gap. In our tests on 266 insulators with bismuth, pooled over methods from PBE and r²SCAN to hybrids and G₀W₀, it took 0.45 eV off the gap in the median, and up to 1.7."]}, "notes": ["The DFT code calculated the crystal as relaxed in r²SCAN+rVV10, with no atom moved, in CAM-B3LYP, which has 19% exact exchange at short range and 65% at long range, with parameters fitted to molecules."], "structure": {"cell": {"a": 22.584, "b": 4.148, "c": 12.421}, "sites": [["Cs", "4c", 0.2124, 0.25, 0.0108], ["Bi", "4c", 0.0252, 0.25, 0.1369], ["Bi", "4c", 0.1237, 0.25, 0.6968], ["Bi", "4c", 0.4254, 0.25, 0.9078], ["Se", "4c", 0.0623, 0.25, 0.9151], ["Se", "4c", 0.1558, 0.25, 0.4733], ["Se", "4c", 0.3004, 0.25, 0.2541], ["Se", "4c", 0.387, 0.25, 0.695], ["Se", "4c", 0.4805, 0.25, 0.1392]], "relaxed_in": "r²SCAN+rVV10", "starting_structure": "a measured one from the Crystallography Open Database"}, "values": {"band_gap_by_CAM-B3LYP_in_eV": 3.78}, "notes_on_the_results": {"notes": ["Band gap (CAM-B3LYP): 3.78 eV, indirect, from a point near k = (0, 0.17, 0.24) to the zone-boundary point k = (0, 0, 0.5). At their nearest, the two edges' k-points lie 0.30 Å⁻¹ apart. The least direct gap is 3.88 eV, at the zone-boundary point k = (0.5, 0, 0.5). Spin–orbit coupling, which is left out, may narrow this gap. In our tests on 266 insulators with bismuth, pooled over methods from PBE and r²SCAN to hybrids and G₀W₀, it took 0.45 eV off the gap in the median, and up to 1.7. r²SCAN+rVV10's own gap is 1.25 eV, and its least direct gap is 1.38 eV. Here k is in the reciprocal axes of the conventional cell."]}, "run_times": {"this_calculation": ["CAM-B3LYP single point (36 atoms, 6 k-points): 5.5 min on 32 vCPUs (AMD EPYC).", "The DFT code, double-range-separated hybrid single point with band energies (36 atoms, 6 k-points, bands at 8 k-points): 18 min on 32 vCPUs (Intel Xeon).", "Together these used 13 vCPU-hours."]}}